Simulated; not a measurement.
{"formula": "Rb2K3IO6", "space_group": "C2/m", "property": "effective masses", "method": {"name": "r²SCAN without spin–orbit coupling or phonons, as the bare bands' conductivity masses, averaged over each edge's carriers at 300 K", "program": "The DFT code and BoltzTraP2 26.3.1", "known_error": "We have no test on bands as narrow as its holes', whose masses depend strongly on the functional, and whose real carriers often hop as small polarons, while in our tests the electrons' masses of 12 semiconductors were 8% off HSE06's."}, "notes": ["A carrier's mass is the harmonic mean over directions.", "The distance to the next band is the least at one k-point, among the states within 0.1 eV of the edge.", "Coordinates of k are in the reciprocal axes of the conventional cell.", "The remaining notes are on the crystal's structure and ground state.", "The gap in r²SCAN is typically 20 to 30% too narrow, by our tests."], "values": {"electron_mass_mₑ": 0.51, "electron_masses_by_direction_mₑ": {"at 11° from the normal to the ab plane": 0.47, "at 11° from a": 0.53, "along b": 0.56}, "electron_density_of_states_mass_mₑ": 0.5, "effective_density_of_conduction_states_at_300_K_per_cm3": 9e+18, "conduction_bottom_at": "Γ", "distance_to_the_next_conduction_band_eV": 3.09, "hole_mass_mₑ": 11, "hole_masses_by_direction_mₑ": {"at 20° from c": 5.6, "at 20° from the normal to the bc plane": 16, "along b": 43}, "hole_density_of_states_mass_mₑ": 16, "effective_density_of_valence_states_at_300_K_per_cm3": 1.6e+21, "valence_top_at": "zone-boundary point k = (0.5, 0.5, −0.5)", "distance_to_the_next_valence_band_eV": 0.0}, "structure": {"cell": {"a": 6.498, "b": 11.068, "c": 6.478, "beta": 112.6}, "sites": [["Rb", "4g", 0, 0.3221, 0], ["K", "2a", 0, 0, 0], ["K", "4h", 0, 0.1651, 0.5], ["I", "2d", 0, 0.5, 0.5], ["O", "4i", 0.3272, 0, 0.6799], ["O", "8j", 0.1899, 0.3776, 0.6875]], "relaxed_in": "r²SCAN", "starting_structure": "a calculated one from the Open Quantum Materials Database"}, "ground_state": {"method": "r²SCAN", "program": "dft", "energy_above_hull_meV_per_atom": 0, "magnetic_order": "none"}, "run_times": {"this_property": ["r²SCAN single point with band energies, 5 runs (12 atoms, 48 k-points): from 6 s (bands at 230 k-points) to 11 s (bands at 304 k-points) on 16 vCPUs, summing to 43 s.", "BoltzTraP2, band interpolation and Boltzmann transport (12 atoms, 4 bands, 578 irreducible k-points): 8 s on 4 vCPUs (AMD EPYC).", "Together these used 12 vCPU-minutes."]}}